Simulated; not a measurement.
{"series": "Capture at the levels of N_O in monoclinic HfO₂", "what_changes": "the charge", "about": "These values are gathered from the members' own records, and the series may have further members that aren't given here. A pair of members is compared in the methods that have both. The methods disagree on it if two put it in opposite orders, each by more than any stated margin, and it's otherwise too close to tell if one is within that margin. Signs are counted likewise. A percentage is null where the mean size is within the margin. Agreement between methods doesn't show that they're right.", "quantities": [{"quantity": "the level above the valence band, in eV", "methods_and_checks": ["DFT, in supercells of 120 to 224 sites, with the screened hybrid HSE06, r²SCAN with 1/ε∞ of exact exchange (DD-r²SCAN), the middle-range hybrid HISS and plain r²SCAN. Each has its own band edges and its own curves, along the line between the two charges' minima. A small v is a vacancy. HSE06's levels passed their lab check, missing 55 measured ones, mostly in Si, Ge and GaN, by 0.13 eV on average (10% of the gap), while HISS's and r²SCAN's failed it. HSE06's differences within a host missed by 0.14 eV, nearly their own mean size, its only three in oxides were about 0.4 eV too shallow, and no gate oxide or silicon nitride was checked."], "members": [{"member": "(+5/+4)", "note": "It lies on site 2 of O's 2 kinds (3 Hf at a mean 2.08 Å in the crystal). Its own record has further notes. In N_O(+5), N has left its site. In N_O(+4), N has left its site. It's outside the gap in r²SCAN.", "HSE06": 0.54, "DD-r²SCAN": 0.78, "HISS": 0.86, "r²SCAN": -0.17}, {"member": "(+1/0)", "note": "It lies on site 2 of O's 2 kinds (3 Hf at a mean 2.08 Å in the crystal). +1 is never the stable charge. 0 is never the stable charge. Its own record has further notes.", "HSE06": 1.77, "DD-r²SCAN": 1.94, "HISS": 2.19, "r²SCAN": 0.79}], "agreement": {"margin": 0.03, "all methods": {"on_each_pair's_order": {"disagree": 0}}, "DD-r²SCAN against HSE06": {"on_each_member's_sign": {"agree": 2, "disagree": 0}, "on_each_pair's_order": {"disagree": 0}, "mean_difference": 0.205, "mean_absolute_difference_as_percent_of_the_mean_size": 17.7, "mean_absolute_difference_in_changes_between_members_as_percent_of_their_mean_size": 5.7}, "HISS against HSE06": {"on_each_member's_sign": {"agree": 2, "disagree": 0}, "on_each_pair's_order": {"disagree": 0}, "mean_difference": 0.37, "mean_absolute_difference_as_percent_of_the_mean_size": 32.0, "mean_absolute_difference_in_changes_between_members_as_percent_of_their_mean_size": 8.1}, "r²SCAN against HSE06": {"on_each_pair's_order": {"disagree": 0}, "mean_difference": -0.845, "mean_absolute_difference_as_percent_of_the_mean_size": 73.2, "mean_absolute_difference_in_changes_between_members_as_percent_of_their_mean_size": 22.0}}}, {"quantity": "the mean of the two charges' relaxation energies, in eV", "methods_and_checks": ["DFT, in supercells of 120 to 224 sites, with the screened hybrid HSE06, r²SCAN with 1/ε∞ of exact exchange (DD-r²SCAN), the middle-range hybrid HISS and plain r²SCAN. Each has its own band edges and its own curves, along the line between the two charges' minima. A small v is a vacancy. These missed their lab check: 20 in HSE06, mostly in GaN, were too large by 0.17 eV on average (53% of their mean), as an offset and not a factor, though changes within a host were good to 28%."], "members": [{"member": "(+5/+4)", "note": "It lies on site 2 of O's 2 kinds (3 Hf at a mean 2.08 Å in the crystal). Its own record has further notes. In N_O(+5), N has left its site. In N_O(+4), N has left its site.", "HSE06": 1.4, "DD-r²SCAN": 1.47, "HISS": 1.56, "r²SCAN": 1.15}, {"member": "(+1/0)", "note": "It lies on site 2 of O's 2 kinds (3 Hf at a mean 2.08 Å in the crystal). +1 is never the stable charge. 0 is never the stable charge. Its own record has further notes. HSE06's, HISS's and r²SCAN's rest on an extended curve.", "HSE06": 3.24, "DD-r²SCAN": 3.28, "HISS": 3.67, "r²SCAN": 2.8}], "agreement": {"margin": 0.03, "all methods": {"on_each_member's_sign": {"agree": 2, "disagree": 0}, "on_each_pair's_order": {"disagree": 0}}, "DD-r²SCAN against HSE06": {"on_each_member's_sign": {"agree": 2, "disagree": 0}, "on_each_pair's_order": {"disagree": 0}, "mean_difference": 0.055, "mean_absolute_difference_as_percent_of_the_mean_size": 2.4, "mean_absolute_difference_in_changes_between_members_as_percent_of_their_mean_size": 1.6}, "HISS against HSE06": {"on_each_member's_sign": {"agree": 2, "disagree": 0}, "on_each_pair's_order": {"disagree": 0}, "mean_difference": 0.295, "mean_absolute_difference_as_percent_of_the_mean_size": 12.7, "mean_absolute_difference_in_changes_between_members_as_percent_of_their_mean_size": 14.7}, "r²SCAN against HSE06": {"on_each_member's_sign": {"agree": 2, "disagree": 0}, "on_each_pair's_order": {"disagree": 0}, "mean_difference": -0.345, "mean_absolute_difference_as_percent_of_the_mean_size": 14.9, "mean_absolute_difference_in_changes_between_members_as_percent_of_their_mean_size": 10.3}}}, {"quantity": "the classical barrier to capturing a hole, in eV, where the level is in the gap and the curves give one under 2.5", "methods_and_checks": ["DFT, in supercells of 120 to 224 sites, with the screened hybrid HSE06, r²SCAN with 1/ε∞ of exact exchange (DD-r²SCAN), the middle-range hybrid HISS and plain r²SCAN. Each has its own band edges and its own curves, along the line between the two charges' minima. A small v is a vacancy. These missed their lab check: half of 16 in HSE06 were 0.12 to 2.3 eV where the measured activation energy is under 0.09, so a high one doesn't show that the real capture is slow."], "members": [{"member": "(+5/+4)", "note": "It lies on site 2 of O's 2 kinds (3 Hf at a mean 2.08 Å in the crystal). Its own record has further notes. In N_O(+5), N has left its site. In N_O(+4), N has left its site.", "DD-r²SCAN": 0.08, "HISS": 0.08}, {"member": "(+1/0)", "note": "It lies on site 2 of O's 2 kinds (3 Hf at a mean 2.08 Å in the crystal). +1 is never the stable charge. 0 is never the stable charge. Its own record has further notes.", "DD-r²SCAN": 0.06, "HISS": 0.08}]}]}